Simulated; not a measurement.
{"material": "amorphous SiO₂/largely crystalline HfO₂ with an oxide layer of 75% U and 25% B", "family": "dipole layers between amorphous silica and largely crystalline hafnia", "design": {"dopant": "U", "codopant": "B", "share": 25}, "added_cations_1e14_per_cm2": {"B": 1.81, "U": 5.44}, "method": "Learned potentials made this structure. NEP89 quenched the two films, and PET-MAD relaxed them, and then, with every mass set to 25 u, melted the middle of the stack at 5000 K, held it at 3200 K for 4.5 ps, cooled it to 1400 K in 9 ps and then to 100 K, and relaxed it. r²SCAN at 500 eV (PAW, Γ point, dipole correction) then relaxed it for up to 12 steps, towards 0.12 eV/Å. Atoms tagged 0 stayed where the potentials put them, and those tagged 2 moved as one body. The undoped stacks' and crystalline oxides' values were calculated beforehand in the DFT code, with the same PAW files. A threshold shift is the vacuum step of a blank, which is the same stack with a layer of HfO₂, less this stack's.", "check_against_measurements": "This method missed its check: for six elements, differences between mean shifts were 0.32 V off, where 0.25 was allowed and predicting no change gives 0.44. That supports a large change's direction, and not its size. The other quantities are unchecked. No measured shift was compared for B. No measured shift was compared for U.", "limits": "There is no silicon channel, gate metal or fixed charge, and the layer was put at the interface by hand. The potentials have no explicit long-range electrostatics. PET-MAD's energies favour large dipoles more than r²SCAN's do, so it probably exaggerates differences between layers. The slab's free faces can set its gap. The melt's height is fixed by an assumed volume for each oxide, which the added thickness mostly repeats.", "note": "This is one small glass. Its step scatters from glass to glass by 0.6 to 1.2 V, depending on the layer, so only the mean of many is a prediction. A state's shares are as the DFT code divides it among the atoms, and another division would give other shares.", "zero_of_the_shifts": "The blank only adds HfO₂ to HfO₂, which should shift nothing, yet its vacuum step lies 0.26 ± 0.05 V from that of the stack with no layer, for an unknown cause. So the zero of these shifts is unsure by about that much, and those from the blank were mostly more negative than the measured ones.", "threshold_shift_of_all_cells_V": {"mean": -0.336, "standard_error": 0.064, "cells": 117, "mean_from_the_stack_with_no_layer": -0.076}, "left_out_of_the_mean_because": "the gap was under 0.2 eV", "r2SCAN": {"vacuum_step_hafnia_less_silica_eV": -0.082, "slab_gap_eV": 0.189, "highest_filled_state_shares": {"Si": 0.0, "O": 0.94, "Hf": 0.06, "B": 0.0, "U": 0.0}, "lowest_empty_state_shares": {"Si": 0.0, "O": 0.1, "Hf": 0.0, "B": 0.0, "U": 0.9}, "threshold_shift_V": -1.079, "largest_force_left_eV_per_angstrom": 0.059, "dopants": {"B": {"effective_coordination_number": 3.45, "oxygen_bond_angstrom": 1.428, "share_of_its_oxygens_on_Si": 0.14, "share_of_its_oxygens_on_Hf": 0.71}, "U": {"effective_coordination_number": 4.99, "oxygen_bond_angstrom": 2.055, "share_of_its_oxygens_on_Si": 0.22, "share_of_its_oxygens_on_Hf": 0.52}}, "Si_O_Si_bridges": 42, "oxygens_on_one_Si": 12, "O_O_bonds": 0}, "structure_from_the_learned_potentials": {"cell_angstrom": [10.5, 10.5, 30.0], "elements": "Si Si O O Si O Si O Si Si O O O O O O Si O O Si O O Si O O O O O Si O O O O Si O O Si Si O O Si O Si Si O O Si Si O O O O O O Si O O O O O O O Si O O Si O Si Si O O Si O O O O O O Hf O Hf O O O Hf O O O O O O O Hf O O Hf O O O Hf O Hf Hf Hf Hf O Hf O Hf Hf O Hf O O O O O Hf O O Hf Hf O O Hf Hf O O O O O O O O O Hf Hf O O O Hf O Hf Hf B O B U O O U O O O O O U O O U O U O O O O O O O O O O U", "tags": "01010000111000011101111001001111111001100001110001010110001110011110111022211112211121111122122211112122122121122121211221212111121112221121111211111111111111111111111111111", "positions_angstrom": [[4.026, 0.804, 6.002], [9.248, 3.841, 10.604], [7.85, 9.579, 5.156], [6.698, 7.428, 9.875], [6.425, 9.243, 5.914], [7.815, 1.216, 8.37], [9.622, 6.257, 5.832], [5.628, 2.714, 8.65], [3.732, 8.787, 9.321], [3.509, 2.686, 11.707], [0.549, 0.667, 14.382], [0.784, 2.546, 5.312], [5.471, 4.987, 5.363], [0.204, 5.222, 5.131], [9.85, 6.064, 7.45], [4.633, 7.796, 8.322], [6.997, 2.199, 9.362], [0.298, 0.154, 10.483], [6.724, 6.075, 7.424], [5.834, 6.705, 8.718], [10.106, 4.803, 9.635], [3.783, 3.468, 10.285], [8.78, 3.774, 13.638], [9.876, 7.841, 5.485], [8.093, 5.905, 5.322], [2.298, 9.538, 8.952], [2.8, 4.302, 5.251], [1.184, 4.244, 7.324], [7.304, 8.581, 10.839], [6.564, 1.32, 10.627], [1.668, 6.131, 9.027], [1.917, 1.789, 9.334], [10.112, 2.498, 10.649], [4.658, 3.986, 8.993], [5.288, 5.383, 9.494], [3.598, 0.368, 7.536], [8.024, 10.09, 8.28], [1.902, 6.848, 10.47], [4.626, 10.036, 9.842], [4.524, 2.376, 5.846], [1.084, 0.961, 5.615], [5.212, 10.276, 5.53], [9.383, 9.387, 5.726], [0.711, 9.354, 11.346], [9.017, 4.369, 12.122], [4.37, 1.288, 11.843], [1.238, 4.073, 5.712], [2.177, 0.593, 8.325], [4.113, 4.438, 7.503], [4.69, 7.094, 13.943], [6.049, 7.687, 5.516], [3.29, 7.689, 10.443], [2.629, 0.649, 5.134], [8.145, 9.513, 9.778], [5.104, 8.53, 14.533], [6.734, 9.429, 7.516], [9.28, 9.691, 7.331], [1.032, 0.646, 7.202], [7.85, 3.478, 9.86], [1.945, 2.152, 11.816], [0.67, 7.898, 10.67], [10.432, 10.447, 5.033], [4.257, 4.004, 5.946], [7.135, 7.899, 18.218], [8.677, 0.295, 14.736], [0.937, 1.644, 10.643], [6.69, 8.964, 14.407], [0.467, 5.274, 8.344], [5.392, 0.294, 11.049], [6.218, 9.533, 11.667], [9.389, 4.595, 14.958], [6.55, 6.152, 5.829], [5.652, 9.645, 24.155], [8.118, 8.226, 22.812], [3.102, 9.769, 24.268], [2.222, 8.086, 18.027], [5.757, 1.249, 14.608], [0.39, 1.038, 22.223], [8.883, 1.945, 18.043], [0.125, 9.796, 24.311], [9.954, 1.222, 23.958], [10.12, 9.123, 17.476], [0.434, 8.069, 22.34], [2.222, 0.609, 18.225], [9.721, 4.559, 23.825], [9.988, 2.014, 16.051], [5.212, 6.701, 18.312], [4.123, 6.788, 20.448], [6.68, 4.558, 18.723], [0.466, 4.585, 22.184], [3.213, 6.426, 24.196], [8.142, 4.374, 22.641], [3.469, 9.819, 17.451], [0.717, 2.885, 24.105], [8.586, 6.252, 24.286], [6.873, 9.83, 22.585], [2.041, 7.675, 13.659], [2.2, 9.817, 11.876], [2.086, 9.364, 15.856], [5.716, 2.631, 18.326], [5.681, 1.17, 22.349], [5.739, 8.114, 19.94], [4.357, 8.108, 23.706], [2.047, 2.881, 22.579], [8.691, 8.94, 13.731], [2.87, 8.135, 22.292], [1.758, 9.832, 22.662], [0.196, 2.697, 18.628], [4.409, 0.922, 23.959], [1.095, 1.055, 19.725], [8.883, 4.077, 17.456], [9.779, 7.901, 23.863], [0.526, 6.312, 24.167], [5.542, 4.863, 22.117], [2.947, 4.673, 22.351], [7.349, 2.289, 16.616], [5.934, 1.612, 24.967], [5.236, 5.139, 20.085], [1.149, 5.024, 18.028], [8.804, 2.832, 24.667], [7.083, 6.2, 22.768], [0.77, 4.451, 19.972], [8.192, 0.742, 23.237], [7.222, 3.904, 14.114], [4.476, 4.809, 23.86], [7.333, 4.363, 16.063], [4.99, 0.888, 17.368], [1.693, 9.742, 20.57], [7.159, 9.543, 20.435], [3.633, 2.886, 24.03], [9.373, 4.67, 20.08], [4.914, 8.984, 16.114], [3.774, 5.169, 15.233], [5.705, 6.638, 24.143], [2.887, 1.017, 22.438], [1.84, 6.336, 22.598], [8.662, 9.199, 19.068], [5.516, 8.287, 22.014], [6.165, 4.165, 24.647], [4.437, 3.424, 19.572], [2.54, 7.985, 19.963], [1.55, 6.306, 20.469], [8.417, 5.858, 18.952], [6.994, 2.679, 23.727], [9.741, 1.371, 14.718], [2.458, 3.105, 16.863], [6.301, 6.949, 17.545], [0.492, 7.705, 16.58], [9.316, 7.542, 19.739], [10.404, 9.353, 12.736], [3.658, 3.084, 15.262], [4.045, 9.532, 13.759], [9.426, 2.297, 13.675], [9.696, 0.443, 19.356], [3.125, 1.29, 14.86], [9.627, 7.86, 14.977], [2.089, 10.053, 13.92], [1.774, 2.785, 20.566], [5.347, 3.63, 16.47], [0.518, 3.994, 16.442], [6.799, 6.253, 16.498], [6.67, 0.375, 15.9], [3.766, 3.679, 12.986], [7.33, 1.996, 19.236], [6.936, 6.42, 20.587], [8.19, 8.007, 12.028], [9.616, 6.463, 17.361], [1.336, 6.188, 15.679], [2.058, 5.81, 11.716], [7.808, 10.404, 17.391], [4.199, 9.22, 19.267], [1.636, 3.87, 14.66], [2.834, 5.95, 13.69]]}, "structure_after_r2SCAN": {"cell_angstrom": [10.5, 10.5, 30.0], "elements": "Si Si O O Si O Si O Si Si O O O O O O Si O O Si O O Si O O O O O Si O O O O Si O O Si Si O O Si O Si Si O O Si Si O O O O O O Si O O O O O O O Si O O Si O Si Si O O Si O O O O O O Hf O Hf O O O Hf O O O O O O O Hf O O Hf O O O Hf O Hf Hf Hf Hf O Hf O Hf Hf O Hf O O O O O Hf O O Hf Hf O O Hf Hf O O O O O O O O O Hf Hf O O O Hf O Hf Hf B O B U O O U O O O O O U O O U O U O O O O O O O O O O U", "tags": "01010000111000011101111001001111111001100001110001010110001110011110111022211112211121111122122211112122122121122121211221212111121112221121111211111111111111111111111111111", "positions_angstrom": [[4.026, 0.804, 6.002], [9.263, 3.777, 10.577], [7.85, 9.579, 5.156], [6.685, 7.432, 9.849], [6.425, 9.243, 5.914], [7.815, 1.216, 8.37], [9.622, 6.257, 5.832], [5.628, 2.714, 8.65], [3.751, 8.76, 9.304], [3.527, 2.619, 11.638], [0.709, 0.431, 14.386], [0.784, 2.546, 5.312], [5.471, 4.987, 5.363], [0.204, 5.222, 5.131], [9.85, 6.064, 7.45], [4.621, 7.773, 8.282], [6.994, 2.194, 9.356], [0.363, 0.099, 10.557], [6.724, 6.075, 7.424], [5.825, 6.695, 8.703], [10.122, 4.786, 9.653], [3.775, 3.436, 10.247], [8.845, 3.437, 13.61], [9.876, 7.841, 5.485], [8.093, 5.905, 5.322], [2.322, 9.537, 8.971], [2.8, 4.302, 5.251], [1.184, 4.244, 7.324], [7.341, 8.55, 10.808], [6.579, 1.308, 10.626], [1.697, 6.096, 9.018], [1.924, 1.772, 9.342], [10.1, 2.418, 10.548], [4.662, 3.984, 8.981], [5.284, 5.376, 9.496], [3.598, 0.368, 7.536], [8.024, 10.09, 8.28], [1.978, 6.776, 10.465], [4.688, 9.976, 9.829], [4.524, 2.376, 5.846], [1.084, 0.961, 5.615], [5.212, 10.276, 5.53], [9.383, 9.387, 5.726], [0.807, 9.283, 11.361], [9.055, 4.158, 12.148], [4.372, 1.22, 11.804], [1.238, 4.073, 5.712], [2.177, 0.593, 8.325], [4.113, 4.438, 7.503], [4.758, 6.772, 13.843], [6.049, 7.687, 5.516], [3.342, 7.647, 10.43], [2.629, 0.649, 5.134], [8.171, 9.504, 9.77], [5.237, 8.181, 14.483], [6.734, 9.429, 7.516], [9.28, 9.691, 7.331], [1.032, 0.646, 7.202], [7.85, 3.475, 9.844], [1.952, 2.159, 11.8], [0.757, 7.829, 10.685], [10.432, 10.447, 5.033], [4.257, 4.004, 5.946], [7.396, 7.407, 18.138], [8.827, -0.045, 14.702], [0.949, 1.612, 10.646], [6.831, 8.578, 14.351], [0.467, 5.274, 8.344], [5.438, 0.244, 11.037], [6.286, 9.503, 11.674], [9.506, 4.237, 14.917], [6.55, 6.152, 5.829], [6.027, 9.044, 24.116], [8.493, 7.625, 22.773], [3.477, 9.168, 24.229], [2.4, 7.644, 17.99], [5.911, 0.866, 14.642], [0.745, 0.46, 22.145], [9.141, 1.472, 18.055], [0.5, 9.195, 24.272], [10.329, 0.621, 23.919], [10.289, 8.762, 17.311], [0.806, 7.454, 22.295], [2.458, 0.153, 18.268], [10.096, 3.958, 23.786], [10.105, 1.677, 16.016], [5.473, 6.212, 18.28], [4.428, 6.237, 20.421], [6.92, 4.062, 18.526], [0.826, 3.982, 22.127], [3.588, 5.825, 24.156], [8.517, 3.773, 22.602], [3.686, 9.37, 17.513], [1.092, 2.284, 24.065], [8.962, 5.651, 24.247], [7.248, 9.229, 22.546], [2.171, 7.407, 13.686], [2.299, 9.726, 11.917], [2.267, 9.065, 15.85], [5.964, 2.124, 18.341], [6.057, 0.569, 22.31], [6.018, 7.591, 19.918], [4.732, 7.507, 23.667], [2.422, 2.28, 22.54], [8.841, 8.626, 13.693], [3.245, 7.534, 22.253], [2.133, 9.231, 22.622], [0.38, 2.198, 18.753], [4.784, 0.321, 23.92], [1.316, 0.517, 19.803], [9.136, 3.647, 17.449], [10.154, 7.3, 23.824], [0.902, 5.711, 24.128], [5.922, 4.298, 22.054], [3.322, 4.072, 22.312], [7.516, 1.864, 16.65], [6.31, 1.011, 24.928], [5.551, 4.634, 20.051], [1.27, 4.562, 17.993], [9.179, 2.231, 24.628], [7.458, 5.599, 22.729], [1.029, 3.877, 19.994], [8.568, 0.141, 23.198], [7.311, 3.501, 14.153], [4.851, 4.208, 23.821], [7.49, 3.936, 16.117], [5.222, 0.385, 17.392], [1.986, 9.167, 20.537], [7.47, 8.993, 20.393], [4.008, 2.285, 23.99], [9.641, 4.247, 20.078], [5.063, 8.549, 16.075], [3.986, 4.83, 15.205], [6.08, 6.037, 24.103], [3.262, 0.416, 22.398], [2.215, 5.735, 22.558], [8.887, 8.718, 18.975], [5.89, 7.682, 21.973], [6.54, 3.564, 24.607], [4.719, 2.93, 19.581], [2.808, 7.413, 19.929], [1.886, 5.702, 20.414], [8.716, 5.375, 18.9], [7.369, 2.078, 23.688], [9.876, 1.056, 14.684], [2.51, 2.713, 16.716], [6.53, 6.486, 17.483], [0.684, 7.32, 16.531], [9.698, 7.077, 19.513], [10.522, 9.186, 12.754], [3.845, 2.801, 15.194], [4.199, 9.24, 13.754], [9.531, 1.974, 13.625], [9.926, -0.078, 19.302], [3.296, 1.033, 14.752], [9.91, 7.546, 14.859], [2.228, 9.754, 13.961], [2.119, 2.228, 20.526], [5.448, 3.151, 16.468], [0.639, 3.701, 16.358], [6.945, 5.833, 16.375], [6.845, -0.038, 15.897], [3.876, 3.598, 12.912], [7.593, 1.543, 19.247], [7.275, 5.879, 20.476], [8.274, 7.902, 11.925], [9.814, 5.986, 17.129], [1.565, 5.79, 15.608], [2.154, 5.688, 11.684], [8.0, 9.952, 17.355], [4.458, 8.675, 19.254], [1.837, 3.614, 14.527], [2.923, 5.654, 13.668]]}, "run_times": ["melt and quench of 2 cells with the learned potential PET-MAD, 64 runs (173 atoms): 2,401 to 6,276 s each on 4 vCPUs (AMD EPYC, Intel Xeon).", "r²SCAN relaxation, 126 runs (173 atoms): 574 to 7,458 s each on 16 vCPUs (AMD EPYC, Intel Xeon).", "HSE06 single point, 4 runs (173 atoms): 693 to 2,666 s each on 16 vCPUs (AMD EPYC, Intel Xeon)."]}